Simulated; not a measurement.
{"material": "amorphous Zr₀.₆Hf₀.₄O₁.₂₂N₀.₅₂ on 4H-SiC", "family": "amorphous insulators on GaN and silicon carbide", "design": {"channel": "4H-SiC", "host": "Zr", "guest": "Hf", "share": 0.4, "nitrogen": 0.3}, "what": "one periodic stack of amorphous Zr₀.₆Hf₀.₄O₁.₂₂N₀.₅₂ and 4H-SiC(0001), with two interfaces", "formula": "Hf14Zr21C120H24N22O49Si120", "method": "Quenched from the melt with the learned potential PET-MAD, and partly relaxed in r²SCAN with the channel's inner planes held. The barriers use this stack's line-up, HSE06 edges for the channel, and dielectric-dependent PBE0 edges for the vibrating glass. The channel is two mirrored halves, whose backs are capped with hydrogen and face each other across a gap.", "check_against_measurements": {"summary": "Barriers for holes were compared with 18 photoemission values from three groups, mostly of simple oxides on GaN. A change of insulator within one group's values was 0.63 eV off, against 1.03 eV for predicting no change, but among the metal oxides alone it was hardly better than predicting no change. Barriers for electrons failed the same check (1.6 eV off, no better than no change), and oxynitrides, the interface's own dipole and the other properties are unchecked.", "properties": {"barrier for holes": {"bar": "missed, with an error in a change of 0.63 eV, where 0.5 was allowed and predicting no change gives 1.03", "least_change_taken_as_resolved": "0.65 eV"}}, "failed": {"barrier for electrons": "an error in a change of 1.63 eV, against a bar of 0.50 and 1.60 for predicting no change"}}, "known_limit": "Against 12 measured cases on GaN and SiC, ten of this method's conduction edges were within about 0.8 eV, as often high as low. MgO's was about 3 eV too low, and that of an oxide of Al and Ti 1.5 eV too high. So a change in the barrier for electrons between insulators was no better than predicting none.", "caveats": ["By our own rule, a cell is partly crystallised if its cations' strongest Bragg peak is over half a perfect crystal's. Glassy ones have 0.15 to 0.4 of it, and some lie between.", "The hybrid's gaps of these glasses can miss those of real films by about 2 eV either way. Silica's is 9.9 eV against a measured 8.9 (Afanas'ev and Stesmans, 2000), and MgO's barriers on GaN are 2.3 eV for holes and 0.1 for electrons, against a measured 1.2 and 2.8 (Supardan and colleagues, 2019)."], "quench_ps": 13.8, "partly_crystallised": false, "strongest_bragg_peak_of_the_cations": 0.337, "barriers_ev": {"electrons": -0.264, "holes": 1.066}, "r2scan_gap_at_one_k_point_ev": 2.302, "largest_force_left_ev_angstrom": 0.123, "structure_from_learned_potential": {"lattice_angstrom": [[9.228, 5.328, 0.0], [-9.228, 5.328, 0.0], [0.0, 0.0, 43.767]], "sites_fractional": [["Si", 0.0033, 0.5046, 0.6282], ["Si", 0.1714, 0.8371, 0.6256], ["Si", 0.0001, 0.0027, 0.624], ["Si", 0.1685, 0.3346, 0.6277], ["Si", 0.3401, 0.6667, 0.627], ["Si", 0.333, 0.1683, 0.6252], ["Si", 0.5029, 0.4989, 0.6247], ["Si", 0.6668, 0.8344, 0.6259], ["Si", 0.4997, 0.0025, 0.6277], ["Si", 0.669, 0.3364, 0.6271], ["Si", 0.8365, 0.6714, 0.627], ["Si", 0.8342, 0.1694, 0.6265], ["C", 0.1718, 0.6687, 0.6132], ["C", 0.3355, 0.0022, 0.6116], ["C", 0.1668, 0.1689, 0.6115], ["C", 0.3352, 0.4998, 0.6119], ["C", 0.5013, 0.8358, 0.6126], ["C", 0.502, 0.3332, 0.6113], ["C", 0.6695, 0.6696, 0.612], ["C", 0.8323, 0.0021, 0.6119], ["C", 0.668, 0.1683, 0.6126], ["C", 0.8361, 0.504, 0.613], ["C", 0.0027, 0.8359, 0.6116], ["C", 0.001, 0.3358, 0.6129], ["Si", 0.1676, 0.6667, 0.5692], ["Si", 0.3339, 0.0003, 0.5686], ["Si", 0.1668, 0.1674, 0.5685], ["Si", 0.3331, 0.4998, 0.5688], ["Si", 0.4998, 0.8337, 0.569], ["Si", 0.5005, 0.3332, 0.5684], ["Si", 0.6673, 0.6672, 0.5686], ["Si", 0.8327, 0.0006, 0.5684], ["Si", 0.667, 0.167, 0.569], ["Si", 0.8338, 0.5006, 0.5693], ["Si", 0.0005, 0.8335, 0.5684], ["Si", 0.9998, 0.3338, 0.5692], ["C", 0.1667, 0.5, 0.5544], ["C", 0.3333, 0.8333, 0.5544], ["C", 0.1667, 1.0, 0.5544], ["C", 0.3333, 0.3333, 0.5544], ["C", 0.5, 0.6667, 0.5544], ["C", 0.5, 0.1667, 0.5544], ["C", 0.6667, 0.5, 0.5544], ["C", 0.8333, 0.8333, 0.5544], ["C", 0.6667, 1.0, 0.5544], ["C", 0.8333, 0.3333, 0.5544], ["C", 0.0, 0.6667, 0.5544], ["C", 0.0, 0.1667, 0.5544], ["Si", 0.1667, 0.5, 0.5111], ["Si", 0.3333, 0.8333, 0.5111], ["Si", 0.1667, 1.0, 0.5111], ["Si", 0.3333, 0.3333, 0.5111], ["Si", 0.5, 0.6667, 0.5111], ["Si", 0.5, 0.1667, 0.5111], ["Si", 0.6667, 0.5, 0.5111], ["Si", 0.8333, 0.8333, 0.5111], ["Si", 0.6667, 1.0, 0.5111], ["Si", 0.8333, 0.3333, 0.5111], ["Si", 0.0, 0.6667, 0.5111], ["Si", 0.0, 0.1667, 0.5111], ["C", 0.1667, 0.6667, 0.4967], ["C", 0.3333, 0.0, 0.4967], ["C", 0.1667, 0.1667, 0.4967], ["C", 0.3333, 0.5, 0.4967], ["C", 0.5, 0.8333, 0.4967], ["C", 0.5, 0.3333, 0.4967], ["C", 0.6667, 0.6667, 0.4967], ["C", 0.8333, 0.0, 0.4967], ["C", 0.6667, 0.1667, 0.4967], ["C", 0.8333, 0.5, 0.4967], ["C", 0.0, 0.8333, 0.4967], ["C", 0.0, 0.3333, 0.4967], ["Si", 0.1667, 0.6667, 0.4535], ["Si", 0.3333, 0.0, 0.4535], ["Si", 0.1667, 0.1667, 0.4535], ["Si", 0.3333, 0.5, 0.4535], ["Si", 0.5, 0.8333, 0.4535], ["Si", 0.5, 0.3333, 0.4535], ["Si", 0.6667, 0.6667, 0.4535], ["Si", 0.8333, 0.0, 0.4535], ["Si", 0.6667, 0.1667, 0.4535], ["Si", 0.8333, 0.5, 0.4535], ["Si", 0.0, 0.8333, 0.4535], ["Si", 0.0, 0.3333, 0.4535], ["C", 1.0, 0.5, 0.4393], ["C", 0.1667, 0.8333, 0.4393], ["C", 0.0, 0.0, 0.4393], ["C", 0.1667, 0.3333, 0.4393], ["C", 0.3333, 0.6667, 0.4393], ["C", 0.3333, 0.1667, 0.4393], ["C", 0.5, 0.5, 0.4393], ["C", 0.6667, 0.8333, 0.4393], ["C", 0.5, 1.0, 0.4393], ["C", 0.6667, 0.3333, 0.4393], ["C", 0.8333, 0.6667, 0.4393], ["C", 0.8333, 0.1667, 0.4393], ["Si", 1.0, 0.5, 0.396], ["Si", 0.1667, 0.8333, 0.396], ["Si", 0.0, 0.0, 0.396], ["Si", 0.1667, 0.3333, 0.396], ["Si", 0.3333, 0.6667, 0.396], ["Si", 0.3333, 0.1667, 0.396], ["Si", 0.5, 0.5, 0.396], ["Si", 0.6667, 0.8333, 0.396], ["Si", 0.5, 1.0, 0.396], ["Si", 0.6667, 0.3333, 0.396], ["Si", 0.8333, 0.6667, 0.396], ["Si", 0.8333, 0.1667, 0.396], ["C", 0.1667, 0.6667, 0.3816], ["C", 0.3333, 0.0, 0.3816], ["C", 0.1667, 0.1667, 0.3816], ["C", 0.3333, 0.5, 0.3816], ["C", 0.5, 0.8333, 0.3816], ["C", 0.5, 0.3333, 0.3816], ["C", 0.6667, 0.6667, 0.3816], ["C", 0.8333, 0.0, 0.3816], ["C", 0.6667, 0.1667, 0.3816], ["C", 0.8333, 0.5, 0.3816], ["C", 0.0, 0.8333, 0.3816], ["C", 0.0, 0.3333, 0.3816], ["H", 0.1667, 0.6667, 0.3572], ["H", 0.3333, 0.0, 0.3572], ["H", 0.1667, 0.1667, 0.3572], ["H", 0.3333, 0.5, 0.3572], ["H", 0.5, 0.8333, 0.3572], ["H", 0.5, 0.3333, 0.3572], ["H", 0.6667, 0.6667, 0.3572], ["H", 0.8333, 0.0, 0.3572], ["H", 0.6667, 0.1667, 0.3572], ["H", 0.8333, 0.5, 0.3572], ["H", 0.0, 0.8333, 0.3572], ["H", 0.0, 0.3333, 0.3572], ["Si", 0.9966, 0.4988, 0.999], ["Si", 0.1612, 0.83, 0.9989], ["Si", 0.9968, 0.0005, 0.9994], ["Si", 0.1639, 0.3351, 0.0008], ["Si", 0.3295, 0.6687, 0.001], ["Si", 0.3315, 0.1716, 0.9991], ["Si", 0.498, 0.5015, 0.9997], ["Si", 0.6642, 0.8357, 0.0004], ["Si", 0.4988, 0.001, 0.0008], ["Si", 0.6623, 0.3323, 0.0005], ["Si", 0.8297, 0.6659, 0.0007], ["Si", 0.8307, 0.1664, 0.0002], ["C", 0.1616, 0.6651, 0.0142], ["C", 0.3295, 0.0007, 0.0134], ["C", 0.1642, 0.1674, 0.0143], ["C", 0.3319, 0.5017, 0.0143], ["C", 0.4977, 0.8339, 0.0149], ["C", 0.498, 0.3353, 0.0143], ["C", 0.6636, 0.6678, 0.0142], ["C", 0.8313, 0.0009, 0.0143], ["C", 0.6655, 0.1677, 0.0147], ["C", 0.8306, 0.4987, 0.014], ["C", 0.9973, 0.8337, 0.0143], ["C", 0.9965, 0.3337, 0.0142], ["Si", 0.1655, 0.6663, 0.0574], ["Si", 0.3322, 0.0001, 0.057], ["Si", 0.1663, 0.1665, 0.0574], ["Si", 0.3333, 0.5002, 0.0575], ["Si", 0.4996, 0.8335, 0.0578], ["Si", 0.4995, 0.3336, 0.0575], ["Si", 0.6661, 0.6668, 0.0575], ["Si", 0.8332, 0.0002, 0.0575], ["Si", 0.6666, 0.1669, 0.0577], ["Si", 0.8332, 0.4998, 0.0574], ["Si", 0.9999, 0.8337, 0.0573], ["Si", 0.9993, 0.3334, 0.0575], ["C", 0.1667, 0.5, 0.0718], ["C", 0.3333, 0.8333, 0.0718], ["C", 0.1667, 1.0, 0.0718], ["C", 0.3333, 0.3333, 0.0718], ["C", 0.5, 0.6667, 0.0718], ["C", 0.5, 0.1667, 0.0718], ["C", 0.6667, 0.5, 0.0718], ["C", 0.8333, 0.8333, 0.0718], ["C", 0.6667, 1.0, 0.0718], ["C", 0.8333, 0.3333, 0.0718], ["C", 0.0, 0.6667, 0.0718], ["C", 0.0, 0.1667, 0.0718], ["Si", 0.1667, 0.5, 0.1151], ["Si", 0.3333, 0.8333, 0.1151], ["Si", 0.1667, 1.0, 0.1151], ["Si", 0.3333, 0.3333, 0.1151], ["Si", 0.5, 0.6667, 0.1151], ["Si", 0.5, 0.1667, 0.1151], ["Si", 0.6667, 0.5, 0.1151], ["Si", 0.8333, 0.8333, 0.1151], ["Si", 0.6667, 1.0, 0.1151], ["Si", 0.8333, 0.3333, 0.1151], ["Si", 0.0, 0.6667, 0.1151], ["Si", 0.0, 0.1667, 0.1151], ["C", 0.1667, 0.6667, 0.1295], ["C", 0.3333, 0.0, 0.1295], ["C", 0.1667, 0.1667, 0.1295], ["C", 0.3333, 0.5, 0.1295], ["C", 0.5, 0.8333, 0.1295], ["C", 0.5, 0.3333, 0.1295], ["C", 0.6667, 0.6667, 0.1295], ["C", 0.8333, 0.0, 0.1295], ["C", 0.6667, 0.1667, 0.1295], ["C", 0.8333, 0.5, 0.1295], ["C", 0.0, 0.8333, 0.1295], ["C", 0.0, 0.3333, 0.1295], ["Si", 0.1667, 0.6667, 0.1726], ["Si", 0.3333, 0.0, 0.1726], ["Si", 0.1667, 0.1667, 0.1726], ["Si", 0.3333, 0.5, 0.1726], ["Si", 0.5, 0.8333, 0.1726], ["Si", 0.5, 0.3333, 0.1726], ["Si", 0.6667, 0.6667, 0.1726], ["Si", 0.8333, 0.0, 0.1726], ["Si", 0.6667, 0.1667, 0.1726], ["Si", 0.8333, 0.5, 0.1726], ["Si", 0.0, 0.8333, 0.1726], ["Si", 0.0, 0.3333, 0.1726], ["C", 1.0, 0.5, 0.1868], ["C", 0.1667, 0.8333, 0.1868], ["C", 0.0, 0.0, 0.1868], ["C", 0.1667, 0.3333, 0.1868], ["C", 0.3333, 0.6667, 0.1868], ["C", 0.3333, 0.1667, 0.1868], ["C", 0.5, 0.5, 0.1868], ["C", 0.6667, 0.8333, 0.1868], ["C", 0.5, 1.0, 0.1868], ["C", 0.6667, 0.3333, 0.1868], ["C", 0.8333, 0.6667, 0.1868], ["C", 0.8333, 0.1667, 0.1868], ["Si", 1.0, 0.5, 0.2301], ["Si", 0.1667, 0.8333, 0.2301], ["Si", 0.0, 0.0, 0.2301], ["Si", 0.1667, 0.3333, 0.2301], ["Si", 0.3333, 0.6667, 0.2301], ["Si", 0.3333, 0.1667, 0.2301], ["Si", 0.5, 0.5, 0.2301], ["Si", 0.6667, 0.8333, 0.2301], ["Si", 0.5, 1.0, 0.2301], ["Si", 0.6667, 0.3333, 0.2301], ["Si", 0.8333, 0.6667, 0.2301], ["Si", 0.8333, 0.1667, 0.2301], ["C", 0.1667, 0.6667, 0.2445], ["C", 0.3333, 0.0, 0.2445], ["C", 0.1667, 0.1667, 0.2445], ["C", 0.3333, 0.5, 0.2445], ["C", 0.5, 0.8333, 0.2445], ["C", 0.5, 0.3333, 0.2445], ["C", 0.6667, 0.6667, 0.2445], ["C", 0.8333, 0.0, 0.2445], ["C", 0.6667, 0.1667, 0.2445], ["C", 0.8333, 0.5, 0.2445], ["C", 0.0, 0.8333, 0.2445], ["C", 0.0, 0.3333, 0.2445], ["H", 0.1667, 0.6667, 0.269], ["H", 0.3333, 0.0, 0.269], ["H", 0.1667, 0.1667, 0.269], ["H", 0.3333, 0.5, 0.269], ["H", 0.5, 0.8333, 0.269], ["H", 0.5, 0.3333, 0.269], ["H", 0.6667, 0.6667, 0.269], ["H", 0.8333, 0.0, 0.269], ["H", 0.6667, 0.1667, 0.269], ["H", 0.8333, 0.5, 0.269], ["H", 0.0, 0.8333, 0.269], ["H", 0.0, 0.3333, 0.269], ["N", 0.2253, 0.6348, 0.7336], ["N", 0.5042, 0.6425, 0.8446], ["Hf", 0.8339, 0.6363, 0.7534], ["Zr", 0.3245, 0.5518, 0.7602], ["O", 0.9963, 0.6279, 0.7807], ["Hf", 0.8535, 0.5138, 0.8714], ["O", 0.5018, 0.5056, 0.9617], ["O", 0.0299, 0.6405, 0.8431], ["N", 0.7404, 0.1442, 0.9023], ["N", 0.3271, 0.9641, 0.8568], ["O", 0.4596, 0.2409, 0.7336], ["Zr", 0.0206, 0.1684, 0.6936], ["O", 0.1245, 0.0693, 0.7149], ["N", 0.0102, 0.5092, 0.6677], ["Zr", 0.4917, 0.1815, 0.6884], ["O", 0.9933, 0.4899, 0.9607], ["O", 0.6597, 0.8333, 0.6645], ["N", 0.6697, 0.3328, 0.6665], ["O", 0.8259, 0.0075, 0.7202], ["N", 0.4723, 0.1574, 0.9046], ["Zr", 0.5395, 0.5002, 0.8118], ["Hf", 0.7845, 0.9938, 0.9267], ["O", 0.0059, 0.699, 0.8999], ["Hf", 0.7407, 0.1469, 0.8129], ["Hf", 0.5206, 0.3586, 0.9285], ["O", 0.1575, 0.4415, 0.7916], ["N", 0.154, 0.055, 0.8353], ["O", 0.3213, 0.304, 0.9034], ["Hf", 0.9486, 0.9663, 0.8144], ["N", 0.5579, 0.1611, 0.7974], ["Zr", 0.3411, 0.0027, 0.9394], ["N", 0.3381, 0.1871, 0.9594], ["O", 0.3565, 0.656, 0.6651], ["O", 0.824, 0.1651, 0.9622], ["O", 0.8513, 0.6954, 0.6646], ["Zr", 0.6418, 0.2828, 0.7592], ["Zr", 0.5063, 0.7913, 0.8132], ["O", 0.6914, 0.5314, 0.8513], ["O", 0.8449, 0.3198, 0.784], ["O", 0.9901, 0.1444, 0.9059], ["Zr", 0.5381, 0.6388, 0.6936], ["O", 0.6755, 0.4783, 0.7812], ["Hf", 0.321, 0.1466, 0.8717], ["Hf", 0.5198, 0.9876, 0.8852], ["O", 0.6599, 0.164, 0.7194], ["N", 0.5302, 0.6617, 0.7812], ["Zr", 0.8421, 0.3642, 0.6943], ["O", 0.517, 0.5037, 0.662], ["Hf", 0.81, 0.3171, 0.9321], ["Zr", 0.9538, 0.253, 0.872], ["Zr", 0.3601, 0.9917, 0.8093], ["O", 0.7257, 0.4309, 0.9096], ["Zr", 0.181, 0.5136, 0.6923], ["Zr", 0.1525, 0.1842, 0.9362], ["Hf", 0.347, 0.4806, 0.8747], ["O", 0.697, 0.9619, 0.7892], ["Zr", 0.7109, 0.8527, 0.7516], ["N", 0.2464, 0.9787, 0.7698], ["Hf", 0.1807, 0.7641, 0.7582], ["O", 0.6579, 0.8414, 0.9627], ["O", 0.3526, 0.3585, 0.7837], ["O", 0.9745, 0.4369, 0.9014], ["O", 0.553, 0.5549, 0.9041], ["O", 0.3326, 0.8437, 0.9109], ["O", 0.8013, 0.4564, 0.7305], ["N", 0.9207, 0.1334, 0.832], ["N", 0.1544, 0.8189, 0.9594], ["O", 0.3345, 0.1684, 0.6625], ["O", 0.8571, 0.8176, 0.7769], ["Hf", 0.6923, 0.7224, 0.8737], ["O", 0.1582, 0.9969, 0.9035], ["O", 0.6575, 0.3284, 0.9626], ["O", 0.3854, 0.3369, 0.843], ["N", 0.8846, 0.8204, 0.8489], ["O", 0.9895, 0.0008, 0.6621], ["O", 0.0191, 0.7623, 0.7282], ["O", 0.5011, 0.0052, 0.9637], ["O", 0.0053, 0.33, 0.7152], ["O", 0.7055, 0.6809, 0.725], ["O", 0.3665, 0.4936, 0.7187], ["O", 0.8276, 0.8342, 0.91], ["O", 0.1601, 0.3341, 0.9635], ["Zr", 0.2458, 0.149, 0.7529], ["Zr", 0.9733, 0.8164, 0.9364], ["N", 0.5009, 0.0093, 0.6672], ["O", 0.8461, 0.3489, 0.8441], ["N", 0.3243, 0.78, 0.7954], ["N", 0.1626, 0.3294, 0.6666], ["Zr", 0.01, 0.4845, 0.8093], ["Hf", 0.6498, 0.9912, 0.6929], ["Hf", 0.0869, 0.8487, 0.8619], ["O", 0.5454, 0.8153, 0.7209], ["O", 0.5858, 0.9814, 0.8414], ["O", 0.8285, 0.6647, 0.9635], ["N", 0.9914, 0.0013, 0.9598], ["Zr", 0.18, 0.2728, 0.8173], ["O", 0.1692, 0.8456, 0.6636], ["O", 0.3274, 0.6726, 0.9635], ["N", 0.1525, 0.3923, 0.8529], ["Zr", 0.4864, 0.6759, 0.9326], ["Zr", 0.0205, 0.8512, 0.6873], ["Zr", 0.1638, 0.6379, 0.9267], ["N", 0.2933, 0.5703, 0.909], ["N", 0.597, 0.8435, 0.9008], ["O", 0.0803, 0.1304, 0.7804], ["O", 0.8314, 0.1606, 0.6662]]}, "structure_after_r2scan": {"lattice_angstrom": [[9.228, 5.328, 0.0], [-9.228, 5.328, 0.0], [0.0, 0.0, 43.767]], "sites_fractional": [["Si", 0.0038, 0.5025, 0.628], ["Si", 0.1709, 0.8358, 0.6256], ["Si", 0.0011, 0.0009, 0.6243], ["Si", 0.1695, 0.333, 0.6274], ["Si", 0.3402, 0.6654, 0.6267], ["Si", 0.3341, 0.1669, 0.625], ["Si", 0.5032, 0.4979, 0.6247], ["Si", 0.6668, 0.8321, 0.6258], ["Si", 0.5002, 0.0003, 0.6276], ["Si", 0.6694, 0.3344, 0.627], ["Si", 0.8368, 0.67, 0.6267], ["Si", 0.8348, 0.1672, 0.6265], ["C", 0.1718, 0.6679, 0.6131], ["C", 0.3356, 0.0005, 0.6116], ["C", 0.1676, 0.167, 0.6115], ["C", 0.3357, 0.4987, 0.6117], ["C", 0.5018, 0.8342, 0.6123], ["C", 0.5025, 0.3324, 0.6112], ["C", 0.6697, 0.668, 0.6118], ["C", 0.8332, 0.0001, 0.6121], ["C", 0.6686, 0.1667, 0.6124], ["C", 0.8364, 0.5026, 0.613], ["C", 0.0029, 0.8346, 0.6114], ["C", 0.0013, 0.3339, 0.6127], ["Si", 0.1676, 0.6666, 0.5692], ["Si", 0.3339, 0.9999, 0.5686], ["Si", 0.1669, 0.167, 0.5685], ["Si", 0.3332, 0.4994, 0.5688], ["Si", 0.4999, 0.8335, 0.5689], ["Si", 0.5006, 0.333, 0.5685], ["Si", 0.6673, 0.667, 0.5686], ["Si", 0.8328, 0.0001, 0.5686], ["Si", 0.667, 0.1667, 0.5691], ["Si", 0.8338, 0.5003, 0.5693], ["Si", 0.0005, 0.8334, 0.5684], ["Si", 0.9999, 0.3334, 0.5693], ["C", 0.1667, 0.5, 0.5544], ["C", 0.3333, 0.8333, 0.5544], ["C", 0.1667, 1.0, 0.5544], ["C", 0.3333, 0.3333, 0.5544], ["C", 0.5, 0.6667, 0.5544], ["C", 0.5, 0.1667, 0.5544], ["C", 0.6667, 0.5, 0.5544], ["C", 0.8333, 0.8333, 0.5544], ["C", 0.6667, 1.0, 0.5544], ["C", 0.8333, 0.3333, 0.5544], ["C", 0.0, 0.6667, 0.5544], ["C", 0.0, 0.1667, 0.5544], ["Si", 0.1667, 0.5, 0.5111], ["Si", 0.3333, 0.8333, 0.5111], ["Si", 0.1667, 1.0, 0.5111], ["Si", 0.3333, 0.3333, 0.5111], ["Si", 0.5, 0.6667, 0.5111], ["Si", 0.5, 0.1667, 0.5111], ["Si", 0.6667, 0.5, 0.5111], ["Si", 0.8333, 0.8333, 0.5111], ["Si", 0.6667, 1.0, 0.5111], ["Si", 0.8333, 0.3333, 0.5111], ["Si", 0.0, 0.6667, 0.5111], ["Si", 0.0, 0.1667, 0.5111], ["C", 0.1667, 0.6667, 0.4967], ["C", 0.3333, 0.0, 0.4967], ["C", 0.1667, 0.1667, 0.4967], ["C", 0.3333, 0.5, 0.4967], ["C", 0.5, 0.8333, 0.4967], ["C", 0.5, 0.3333, 0.4967], ["C", 0.6667, 0.6667, 0.4967], ["C", 0.8333, 0.0, 0.4967], ["C", 0.6667, 0.1667, 0.4967], ["C", 0.8333, 0.5, 0.4967], ["C", 0.0, 0.8333, 0.4967], ["C", 0.0, 0.3333, 0.4967], ["Si", 0.1667, 0.6667, 0.4535], ["Si", 0.3333, 0.0, 0.4535], ["Si", 0.1667, 0.1667, 0.4535], ["Si", 0.3333, 0.5, 0.4535], ["Si", 0.5, 0.8333, 0.4535], ["Si", 0.5, 0.3333, 0.4535], ["Si", 0.6667, 0.6667, 0.4535], ["Si", 0.8333, 0.0, 0.4535], ["Si", 0.6667, 0.1667, 0.4535], ["Si", 0.8333, 0.5, 0.4535], ["Si", 0.0, 0.8333, 0.4535], ["Si", 0.0, 0.3333, 0.4535], ["C", 1.0, 0.5, 0.4393], ["C", 0.1667, 0.8333, 0.4393], ["C", 0.0, 0.0, 0.4393], ["C", 0.1667, 0.3333, 0.4393], ["C", 0.3333, 0.6667, 0.4393], ["C", 0.3333, 0.1667, 0.4393], ["C", 0.5, 0.5, 0.4393], ["C", 0.6667, 0.8333, 0.4393], ["C", 0.5, 1.0, 0.4393], ["C", 0.6667, 0.3333, 0.4393], ["C", 0.8333, 0.6667, 0.4393], ["C", 0.8333, 0.1667, 0.4393], ["Si", 1.0, 0.5, 0.396], ["Si", 0.1667, 0.8333, 0.396], ["Si", 0.0, 0.0, 0.396], ["Si", 0.1667, 0.3333, 0.396], ["Si", 0.3333, 0.6667, 0.396], ["Si", 0.3333, 0.1667, 0.396], ["Si", 0.5, 0.5, 0.396], ["Si", 0.6667, 0.8333, 0.396], ["Si", 0.5, 1.0, 0.396], ["Si", 0.6667, 0.3333, 0.396], ["Si", 0.8333, 0.6667, 0.396], ["Si", 0.8333, 0.1667, 0.396], ["C", 0.1667, 0.6667, 0.3816], ["C", 0.3333, 0.0, 0.3816], ["C", 0.1667, 0.1667, 0.3816], ["C", 0.3333, 0.5, 0.3816], ["C", 0.5, 0.8333, 0.3816], ["C", 0.5, 0.3333, 0.3816], ["C", 0.6667, 0.6667, 0.3816], ["C", 0.8333, 0.0, 0.3816], ["C", 0.6667, 0.1667, 0.3816], ["C", 0.8333, 0.5, 0.3816], ["C", 0.0, 0.8333, 0.3816], ["C", 0.0, 0.3333, 0.3816], ["H", 0.1667, 0.6667, 0.3572], ["H", 0.3333, 0.0, 0.3572], ["H", 0.1667, 0.1667, 0.3572], ["H", 0.3333, 0.5, 0.3572], ["H", 0.5, 0.8333, 0.3572], ["H", 0.5, 0.3333, 0.3572], ["H", 0.6667, 0.6667, 0.3572], ["H", 0.8333, 0.0, 0.3572], ["H", 0.6667, 0.1667, 0.3572], ["H", 0.8333, 0.5, 0.3572], ["H", 0.0, 0.8333, 0.3572], ["H", 0.0, 0.3333, 0.3572], ["Si", 0.9964, 0.4968, 0.9991], ["Si", 0.1615, 0.8279, 0.9987], ["Si", 0.9961, 0.9986, 0.9991], ["Si", 0.1638, 0.3337, 0.0006], ["Si", 0.3294, 0.6664, 0.0009], ["Si", 0.3323, 0.1699, 0.9988], ["Si", 0.4978, 0.4998, 0.9997], ["Si", 0.664, 0.8338, 0.0003], ["Si", 0.4992, 0.9993, 0.0005], ["Si", 0.6626, 0.331, 0.0005], ["Si", 0.8288, 0.6635, 0.0006], ["Si", 0.8305, 0.1647, 0.0001], ["C", 0.162, 0.6633, 0.0141], ["C", 0.33, 0.9992, 0.0132], ["C", 0.1643, 0.166, 0.0139], ["C", 0.3318, 0.5, 0.0142], ["C", 0.4975, 0.8323, 0.0147], ["C", 0.4984, 0.334, 0.0141], ["C", 0.6636, 0.6664, 0.0141], ["C", 0.8308, 0.9992, 0.0141], ["C", 0.6653, 0.1662, 0.0145], ["C", 0.8307, 0.4974, 0.014], ["C", 0.9972, 0.8319, 0.0139], ["C", 0.9966, 0.3319, 0.0141], ["Si", 0.1654, 0.6659, 0.0574], ["Si", 0.3322, 0.9998, 0.0569], ["Si", 0.1663, 0.1661, 0.0572], ["Si", 0.3333, 0.4999, 0.0575], ["Si", 0.4996, 0.8331, 0.0576], ["Si", 0.4995, 0.3334, 0.0574], ["Si", 0.666, 0.6666, 0.0574], ["Si", 0.8331, 0.9999, 0.0574], ["Si", 0.6666, 0.1666, 0.0576], ["Si", 0.8331, 0.4994, 0.0573], ["Si", 0.9999, 0.8334, 0.0572], ["Si", 0.9992, 0.3331, 0.0574], ["C", 0.1667, 0.5, 0.0718], ["C", 0.3333, 0.8333, 0.0718], ["C", 0.1667, 1.0, 0.0718], ["C", 0.3333, 0.3333, 0.0718], ["C", 0.5, 0.6667, 0.0718], ["C", 0.5, 0.1667, 0.0718], ["C", 0.6667, 0.5, 0.0718], ["C", 0.8333, 0.8333, 0.0718], ["C", 0.6667, 1.0, 0.0718], ["C", 0.8333, 0.3333, 0.0718], ["C", 0.0, 0.6667, 0.0718], ["C", 0.0, 0.1667, 0.0718], ["Si", 0.1667, 0.5, 0.1151], ["Si", 0.3333, 0.8333, 0.1151], ["Si", 0.1667, 1.0, 0.1151], ["Si", 0.3333, 0.3333, 0.1151], ["Si", 0.5, 0.6667, 0.1151], ["Si", 0.5, 0.1667, 0.1151], ["Si", 0.6667, 0.5, 0.1151], ["Si", 0.8333, 0.8333, 0.1151], ["Si", 0.6667, 1.0, 0.1151], ["Si", 0.8333, 0.3333, 0.1151], ["Si", 0.0, 0.6667, 0.1151], ["Si", 0.0, 0.1667, 0.1151], ["C", 0.1667, 0.6667, 0.1295], ["C", 0.3333, 0.0, 0.1295], ["C", 0.1667, 0.1667, 0.1295], ["C", 0.3333, 0.5, 0.1295], ["C", 0.5, 0.8333, 0.1295], ["C", 0.5, 0.3333, 0.1295], ["C", 0.6667, 0.6667, 0.1295], ["C", 0.8333, 0.0, 0.1295], ["C", 0.6667, 0.1667, 0.1295], ["C", 0.8333, 0.5, 0.1295], ["C", 0.0, 0.8333, 0.1295], ["C", 0.0, 0.3333, 0.1295], ["Si", 0.1667, 0.6667, 0.1726], ["Si", 0.3333, 0.0, 0.1726], ["Si", 0.1667, 0.1667, 0.1726], ["Si", 0.3333, 0.5, 0.1726], ["Si", 0.5, 0.8333, 0.1726], ["Si", 0.5, 0.3333, 0.1726], ["Si", 0.6667, 0.6667, 0.1726], ["Si", 0.8333, 0.0, 0.1726], ["Si", 0.6667, 0.1667, 0.1726], ["Si", 0.8333, 0.5, 0.1726], ["Si", 0.0, 0.8333, 0.1726], ["Si", 0.0, 0.3333, 0.1726], ["C", 1.0, 0.5, 0.1868], ["C", 0.1667, 0.8333, 0.1868], ["C", 0.0, 0.0, 0.1868], ["C", 0.1667, 0.3333, 0.1868], ["C", 0.3333, 0.6667, 0.1868], ["C", 0.3333, 0.1667, 0.1868], ["C", 0.5, 0.5, 0.1868], ["C", 0.6667, 0.8333, 0.1868], ["C", 0.5, 1.0, 0.1868], ["C", 0.6667, 0.3333, 0.1868], ["C", 0.8333, 0.6667, 0.1868], ["C", 0.8333, 0.1667, 0.1868], ["Si", 1.0, 0.5, 0.2301], ["Si", 0.1667, 0.8333, 0.2301], ["Si", 0.0, 0.0, 0.2301], ["Si", 0.1667, 0.3333, 0.2301], ["Si", 0.3333, 0.6667, 0.2301], ["Si", 0.3333, 0.1667, 0.2301], ["Si", 0.5, 0.5, 0.2301], ["Si", 0.6667, 0.8333, 0.2301], ["Si", 0.5, 1.0, 0.2301], ["Si", 0.6667, 0.3333, 0.2301], ["Si", 0.8333, 0.6667, 0.2301], ["Si", 0.8333, 0.1667, 0.2301], ["C", 0.1667, 0.6667, 0.2445], ["C", 0.3333, 0.0, 0.2445], ["C", 0.1667, 0.1667, 0.2445], ["C", 0.3333, 0.5, 0.2445], ["C", 0.5, 0.8333, 0.2445], ["C", 0.5, 0.3333, 0.2445], ["C", 0.6667, 0.6667, 0.2445], ["C", 0.8333, 0.0, 0.2445], ["C", 0.6667, 0.1667, 0.2445], ["C", 0.8333, 0.5, 0.2445], ["C", 0.0, 0.8333, 0.2445], ["C", 0.0, 0.3333, 0.2445], ["H", 0.1667, 0.6667, 0.269], ["H", 0.3333, 0.0, 0.269], ["H", 0.1667, 0.1667, 0.269], ["H", 0.3333, 0.5, 0.269], ["H", 0.5, 0.8333, 0.269], ["H", 0.5, 0.3333, 0.269], ["H", 0.6667, 0.6667, 0.269], ["H", 0.8333, 0.0, 0.269], ["H", 0.6667, 0.1667, 0.269], ["H", 0.8333, 0.5, 0.269], ["H", 0.0, 0.8333, 0.269], ["H", 0.0, 0.3333, 0.269], ["N", 0.2299, 0.6319, 0.7331], ["N", 0.508, 0.636, 0.8446], ["Hf", 0.8387, 0.6297, 0.7543], ["Zr", 0.3306, 0.5537, 0.7603], ["O", 0.001, 0.6187, 0.7807], ["Hf", 0.8544, 0.5071, 0.8711], ["O", 0.5, 0.5023, 0.9616], ["O", 0.031, 0.635, 0.8431], ["N", 0.7426, 0.1403, 0.9018], ["N", 0.3267, 0.9597, 0.8564], ["O", 0.4624, 0.2335, 0.7337], ["Zr", 0.0265, 0.1662, 0.6941], ["O", 0.1303, 0.0665, 0.7156], ["N", 0.0113, 0.5045, 0.6674], ["Zr", 0.492, 0.1767, 0.6885], ["O", 0.9921, 0.487, 0.9608], ["O", 0.6593, 0.8297, 0.6642], ["N", 0.67, 0.3284, 0.6664], ["O", 0.8308, 0.0041, 0.7196], ["N", 0.4731, 0.1528, 0.9042], ["Zr", 0.5429, 0.4916, 0.812], ["Hf", 0.7875, 0.9913, 0.9269], ["O", 0.004, 0.6935, 0.9001], ["Hf", 0.7441, 0.1426, 0.8133], ["Hf", 0.5223, 0.3563, 0.9287], ["O", 0.1603, 0.4343, 0.7902], ["N", 0.1526, 0.0515, 0.8359], ["O", 0.3212, 0.3005, 0.9033], ["Hf", 0.9474, 0.9618, 0.8149], ["N", 0.5621, 0.1533, 0.7966], ["Zr", 0.3411, 0.9987, 0.9391], ["N", 0.3391, 0.1834, 0.959], ["O", 0.3541, 0.6539, 0.6645], ["O", 0.8248, 0.1627, 0.962], ["O", 0.8512, 0.6935, 0.6642], ["Zr", 0.6461, 0.2773, 0.7588], ["Zr", 0.5156, 0.7844, 0.8132], ["O", 0.6946, 0.5265, 0.8508], ["O", 0.8485, 0.3137, 0.7842], ["O", 0.9934, 0.1413, 0.9059], ["Zr", 0.5463, 0.6359, 0.6943], ["O", 0.6787, 0.4706, 0.7812], ["Hf", 0.3187, 0.1422, 0.8718], ["Hf", 0.5193, 0.9819, 0.8851], ["O", 0.6628, 0.1592, 0.7189], ["N", 0.5392, 0.6554, 0.7811], ["Zr", 0.844, 0.3595, 0.6939], ["O", 0.5174, 0.5025, 0.6618], ["Hf", 0.8099, 0.3135, 0.9324], ["Zr", 0.9558, 0.2495, 0.8724], ["Zr", 0.3703, 0.9803, 0.8094], ["O", 0.7238, 0.423, 0.9088], ["Zr", 0.1848, 0.5122, 0.692], ["Zr", 0.1542, 0.1824, 0.9367], ["Hf", 0.3461, 0.4764, 0.8745], ["O", 0.7083, 0.9578, 0.7899], ["Zr", 0.721, 0.8508, 0.7517], ["N", 0.2523, 0.9717, 0.771], ["Hf", 0.1831, 0.7578, 0.7581], ["O", 0.6582, 0.8381, 0.9624], ["O", 0.3566, 0.3506, 0.7839], ["O", 0.9756, 0.4317, 0.9016], ["O", 0.5541, 0.5519, 0.9042], ["O", 0.3334, 0.8384, 0.9108], ["O", 0.8028, 0.4516, 0.7301], ["N", 0.9242, 0.133, 0.8318], ["N", 0.1552, 0.8155, 0.9591], ["O", 0.3388, 0.1667, 0.6622], ["O", 0.8634, 0.8128, 0.7769], ["Hf", 0.6946, 0.7173, 0.8742], ["O", 0.1591, 0.9925, 0.9037], ["O", 0.6579, 0.3269, 0.9624], ["O", 0.3842, 0.3324, 0.8433], ["N", 0.8859, 0.8141, 0.8491], ["O", 0.9936, 0.9993, 0.6624], ["O", 0.0237, 0.7569, 0.7285], ["O", 0.5011, 0.0019, 0.9633], ["O", 0.0097, 0.3282, 0.7149], ["O", 0.7163, 0.6798, 0.7248], ["O", 0.3718, 0.4936, 0.7186], ["O", 0.8314, 0.8328, 0.9097], ["O", 0.1604, 0.3328, 0.9632], ["Zr", 0.251, 0.1423, 0.7541], ["Zr", 0.9725, 0.8113, 0.9369], ["N", 0.5038, 0.0066, 0.667], ["O", 0.8461, 0.3421, 0.8442], ["N", 0.3329, 0.7692, 0.7939], ["N", 0.164, 0.3265, 0.6663], ["Zr", 0.0147, 0.4762, 0.8097], ["Hf", 0.6521, 0.9867, 0.6929], ["Hf", 0.087, 0.8427, 0.8625], ["O", 0.5528, 0.8113, 0.7213], ["O", 0.5808, 0.9763, 0.8405], ["O", 0.8262, 0.6604, 0.9633], ["N", 0.99, 0.9981, 0.9594], ["Zr", 0.1817, 0.2669, 0.8169], ["O", 0.1662, 0.844, 0.6636], ["O", 0.3265, 0.668, 0.9633], ["N", 0.1537, 0.3915, 0.8517], ["Zr", 0.4868, 0.6726, 0.9329], ["Zr", 0.0179, 0.8456, 0.6881], ["Zr", 0.1637, 0.6322, 0.9272], ["N", 0.2948, 0.5681, 0.9085], ["N", 0.6, 0.8397, 0.9005], ["O", 0.0832, 0.1216, 0.7809], ["O", 0.8329, 0.1575, 0.666]]}, "definitions": "The barrier for holes is the channel's valence edge less the insulator's, and that for electrons is the insulator's conduction edge less the channel's. By our own rule, the glass's valence edge passes over one filled level for every 20 anions, which in oxides usually puts it 0.2 to 0.7 eV under the highest, and with nitrogen can put it further. Its conduction edge passes over up to as many empty levels that are spread over fewer than ten atoms.", "run_times": ["r²SCAN and HSE06 on the channel's crystal (8 atoms): 8 s on 16 vCPUs (Intel Xeon).", "melt, quench and vibrations of the glass with PET-MAD, 6 runs (104 atoms): 1,977 to 2,547 s each on 4 vCPUs (AMD EPYC).", "r²SCAN relaxation of the glass in the DFT code, 6 runs (104 atoms): 116 to 1,051 s each on 16 vCPUs (AMD EPYC, Intel Xeon).", "levels of the glass in the DFT code, once with HSE06 and twice with dielectric-dependent PBE0, 6 runs (104 atoms): 361 to 613 s each on 16 vCPUs (AMD EPYC, Intel Xeon).", "melt and quench of the insulator on the channel with PET-MAD, 10 runs (274 atoms): 1,309 to 3,996 s each on 16 vCPUs (AMD EPYC).", "r²SCAN relaxation of the stack in the DFT code, 10 runs (370 atoms): 213 to 628 s each on 16 vCPUs (AMD EPYC, Intel Xeon)."]}